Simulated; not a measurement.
{"formula": "LaCuZr2N4", "space_group": "Cmcm", "property": "effective masses", "method": {"name": "r²SCAN without spin–orbit coupling or phonons, as the bare bands' conductivity masses, averaged over each edge's carriers at 300 K", "program": "The DFT code and BoltzTraP2 26.3.1"}, "notes": ["A carrier's mass is the harmonic mean over directions.", "The distance to the next band is the least at one k-point, among the states within 0.1 eV of the edge.", "Coordinates of k are in the reciprocal axes of the conventional cell."], "caution": "Some of these results are doubtful; see the notes after them.", "structure": {"cell": {"a": 3.328, "b": 11.035, "c": 11.243}, "sites": [["La", "4c", 0, 0.1023, 0.25], ["Cu", "4c", 0, 0.838, 0.25], ["Zr", "8f", 0, 0.3655, 0.0555], ["N", "4a", 0, 0, 0], ["N", "4c", 0, 0.4424, 0.25], ["N", "8f", 0, 0.264, 0.6066]], "relaxed_in": "r²SCAN", "starting_structure": "a calculated one from the Alexandria database"}, "values": {"electron_mass_mₑ": 0.9, "electron_masses_by_direction_mₑ": {"along a": 0.45, "along b": 1.2, "along c": 3.2}, "electron_density_of_states_mass_mₑ": 2.5, "effective_density_of_conduction_states_at_300_K_per_cm3": 9.7e+19, "conduction_bottom_at": "zone-boundary point k = (0, 1, 0.5)", "distance_to_the_next_conduction_band_eV": 0.0, "hole_mass_mₑ": 0.84, "hole_masses_by_direction_mₑ": {"along c": 0.56, "along a": 0.79, "along b": 2.0}, "hole_density_of_states_mass_mₑ": 1.1, "effective_density_of_valence_states_at_300_K_per_cm3": 3e+19, "valence_top_at": "Γ", "distance_to_the_next_valence_band_eV": 0.0}, "ground_state": {"method": "r²SCAN", "program": "dft", "energy_above_hull_meV_per_atom": 0, "magnetic_order": "none"}, "notes_on_the_results": {"notes": ["Two bands meet at the conduction bottom.", "HSE06 puts the conduction bottom near k = (0, 0.75, 0), so the electrons' masses may differ from these.", "The gap of these bands, 0.33 eV, is well under HSE06's with spin–orbit coupling, 0.88, so their edges may be other states than the real ones, or have other shapes.", "The remaining notes are on the crystal's structure and ground state.", "In r²SCAN, a gap as narrow as this crystal's is often half the real one, or less."], "on_the_method": {"known_error": "These bands' gap is far from HSE06's, which our tests don't cover, and a light band's mass can then be off by a factor of two or more."}}, "run_times": {"this_property": ["r²SCAN single point with band energies, 6 runs (16 atoms, 180 k-points): from 12 s (bands at 68 k-points) to 26 s (bands at 320 k-points) on 16 vCPUs (AMD EPYC), summing to 1.8 min.", "BoltzTraP2, band interpolation and Boltzmann transport (16 atoms, 6 bands, 676 irreducible k-points): 36 s on 4 vCPUs (AMD EPYC).", "Together these used 31 vCPU-minutes."]}}